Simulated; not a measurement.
{"formula": "La2Pt8B", "space_group": "Amm2", "property": "relaxed structure and formation energy", "method": {"name": "r²SCAN", "program": "our DFT code", "known_error": "On alloys and other crystals with few anions or none in our tests, it missed measured formation enthalpies by 0.05 eV per atom and volumes by 1.5% on average. Its competing phases and elements may have used any of our builds. Put on one zero, their energies agreed within 0.13 meV per atom in nine of ten, but about one magnetic run in fifty ended in another state."}, "notes": ["A learned potential took the relaxation's first steps, and DFT finished it. No distortion of lower symmetry was looked for, except any that an order of spins or orbitals brings, so the crystal may be unstable against one.", "The values with spin–orbit coupling rest on a further run, with no atom moved. All the others leave it out. In our tests on six compounds, our DFT code and VASP differed by 0.01 eV per atom on average in the coupling's effect on the formation energy.", "The hull is built from a list of measured and predicted phases of these elements, in the same method. Most of those were relaxed by a learned potential and then loosely by DFT, which in a few left the potential's cell as it was.", "In our tests the cohesive energies of 22 transition metals missed by 0.4 eV per atom on average, and a compound carries its elements' errors in proportion.", "The states at the Fermi level are averaged over about 0.1 eV.", "A label such as Pt1 counts that element's sites, in the structure's order.", "The formation energy is relative to double hcp La, fcc Pt and α-rhombohedral B.", "Our list of phases has no other structure of this formula, so none was compared."], "values": {"formation_energy_eV_per_atom": -0.912, "energy_above_hull_meV_per_atom": 0, "cohesive_energy_eV_per_atom": 6.32, "band_gap_eV": 0.0, "states_at_fermi_level_per_eV_per_atom": 0.31, "unenhanced_sommerfeld_coefficient_mJ_per_K2_per_mol_of_atoms": 0.74, "density_g_per_cm3": 15.55, "volume_Å3_per_atom": 17.95, "magnetic_order": "none", "formation_energy_with_spin_orbit_eV_per_atom": -0.873, "band_gap_with_spin_orbit_eV": 0.0, "states_at_fermi_level_with_spin_orbit_per_eV_per_atom": 0.34, "dimensions_of_bonding": 3, "is_polar": true, "nearest_neighbours_Å": {"Pt–B": 2.1, "Pt–Pt": 2.67, "La–Pt": 3.01}, "neighbours": {"La": "15 Pt at 3.01 to 3.56 Å and 2 B at 3.29 Å", "Pt1": "2 B at 2.38 Å (127° apart), 8 Pt (4 at 2.77, 2 at 3.08 and 2 at 3.40 Å) and 4 La (2 at 3.24 and 2 at 3.56 Å)", "Pt2": "1 B at 2.10 Å, 4 Pt (2 at 2.80 and 2 at 3.08 Å) and 4 La at 3.04 Å", "Pt3": "8 Pt (2 at 2.67, 4 at 2.68 and 2 at 3.25 Å) and 3 La (2 at 3.01 and 1 at 3.14 Å)", "Pt4": "1 B at 2.11 Å, 7 Pt at 2.68 to 2.91 Å and 4 La (2 at 3.34 and 2 at 3.55 Å)", "Pt5": "8 Pt at 2.67 to 2.91 Å and 4 La at 3.37 Å [icosahedron]", "B": "5 Pt (1 at 2.10, 2 at 2.11 and 2 at 2.38 Å) and 4 La at 3.29 Å"}, "lowest_mixture_of_other_formulas": [{"formula": "LaPt5", "space_group": "P6/mmm", "share_of_atoms": 0.545, "formation_energy_eV_per_atom": -0.83, "structure_is_from": "the Materials Project"}, {"formula": "LaPt3B", "space_group": "P4mm", "share_of_atoms": 0.455, "formation_energy_eV_per_atom": -0.98, "structure_is_by_analogy": true}], "energy_above_that_mixture_meV_per_atom": -13}, "structure": {"cell": {"a": 4.257, "b": 17.209, "c": 5.391}, "sites": [["La", "4d", 0, 0.1199, 0], ["Pt", "2a", 0, 0, 0.4625], ["Pt", "2b", 0.5, 0, 0.8762], ["Pt", "4d", 0, 0.1975, 0.4994], ["Pt", "4e", 0.5, 0.1034, 0.4751], ["Pt", "4e", 0.5, 0.2506, 0.2485], ["B", "2b", 0.5, 0, 0.2659]], "relaxed_in": "r²SCAN", "before_relaxation": {"source": "a calculated one, made by putting other elements into a structure from the Materials Project or the Crystallography Open Database and relaxing it with the learned potential PET-OMat", "space_group": "Amm2", "cell": {"a": 4.286, "b": 17.377, "c": 5.38}, "sites": [["La", "4d", 0, 0.1194, 0], ["Pt", "2a", 0, 0, 0.4776], ["Pt", "2b", 0.5, 0, 0.8875], ["Pt", "4d", 0, 0.1981, 0.4981], ["Pt", "4e", 0.5, 0.1034, 0.4826], ["Pt", "4e", 0.5, 0.2498, 0.2458], ["B", "2b", 0.5, 0, 0.2787]]}}, "notes_on_the_results": {"notes": ["The relaxed crystal is itself among the listed phases, one built by analogy with a form of La₂Pt₈Ge.", "No lower state came from starting with parallel spins."]}, "run_times": {"relaxation_and_ground_state": ["The learned potential PET-MAD, first guess at the structure, which DFT may not use (11 atoms): 17 s on 4 vCPUs (AMD EPYC).", "Our DFT code, r²SCAN single point, 5 runs (11 atoms): from 16 s (168 k-points, light settings) to 48 s (432 k-points) on 4 vCPUs (AMD EPYC), summing to 2.5 min.", "Our DFT code, r²SCAN relaxation, 2 runs (11 atoms): 19 s (224 k-points, 6 steps) and 21 s (432 k-points, 4 steps) on 16 vCPUs (AMD EPYC).", "Our DFT code, r²SCAN single point with band energies (11 atoms, 240 k-points, bands at 202 k-points): 23 s on 16 vCPUs (AMD EPYC).", "Our DFT code, r²SCAN single point with density of states (11 atoms, 96 k-points, 768-point k-mesh for the density of states): 15 s on 16 vCPUs (AMD EPYC).", "Our DFT code, r²SCAN+SOC single point with density of states (11 atoms, 96 k-points, 768-point k-mesh for the density of states): 52 s on 16 vCPUs (AMD EPYC).", "Together these used 46 vCPU-minutes."]}}